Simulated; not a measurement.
{"formula": "MnPtAl", "space_group": "P6_3/mmc", "property": "plasma frequency and Fermi velocity", "method": {"name": "r²SCAN", "program": "The DFT code and BoltzTraP2 26.3.1", "known_error": "In our tests on 28 metals, its plasma frequencies missed the measured ones by 13% in the median and were mostly too high, most of all in the magnets Fe and FeSn, at 1.7 and 2.6 times the measured."}, "notes": ["BoltzTraP2 interpolated the bands from 360 irreducible k-points. The sums over the Fermi surface are at 300 K, without spin–orbit coupling. The plasma frequency is Drude's, unscreened. All electrons are taken to have one mean free path λ, which isn't calculated. Correlations that make electrons heavier are left out.", "These are the figures of the magnetic order that is given, and can change much with that order.", "The remaining notes are on the crystal's structure and ground state.", "r²SCAN can give a metal moments that are too large, or that the real one lacks, and can choose the wrong order.", "r²SCAN's large moments on Mn made several metals' volumes over 5% too large in our tests."], "caution": "The crystal's structure or ground state is in some doubt; see the notes after the results.", "structure": {"cell": {"a": 4.33, "c": 5.504}, "sites": [["Mn", "2a", 0, 0, 0], ["Pt", "2c", "1/3", "2/3", 0.25], ["Al", "2d", "1/3", "2/3", 0.75]], "relaxed_in": "r²SCAN", "starting_structure": "a calculated one from the Open Quantum Materials Database"}, "values": {"plasma_frequency_eV": 6.42, "rms_fermi_velocity_1e5_m_per_s": 8.68, "resistivity_times_mean_free_path_1e-16_ohm_m2": 10.8, "lowest_plasma_frequency_eV": 6.26, "highest_plasma_frequency_eV": 6.75, "resistivity_times_mean_free_path_along_best_axis_1e-16_ohm_m2": 9.33, "resistivity_times_mean_free_path_along_worst_axis_1e-16_ohm_m2": 11.8, "spin_polarisation_of_current_percent": 34}, "ground_state": {"method": "r²SCAN", "program": "dft", "energy_above_hull_meV_per_atom": 0, "magnetic_order": "ferromagnetic", "kind_of_order_is_decided_in_this_method": false}, "notes_on_the_results": {"notes": ["The plasma frequency is 6.26 eV in the ab plane and 6.75 along c, with a root mean square of 6.42.", "The resistivity times λ is 11.8 × 10⁻¹⁶ Ω m² in the ab plane and 9.33 along c, with a harmonic mean of 10.8.", "The mean plasma frequency is 5.27 eV for the majority spin and 3.68 eV for the minority spin, which add in squares. In these sums the two spins have 0.15 and 0.16 states per eV and atom, with root-mean-square velocities of 10.2 and 6.95 × 10⁵ m/s. With one relaxation time, the current's spin polarisation is 34%, in favour of the majority spin.", "The remaining notes are on the crystal's structure and ground state.", "The crystal's relaxation began in space group Pnma with 12 atoms in the primitive cell, and ended within 0.03 Å of the higher symmetry of space group P6_3/mmc.", "The magnetic order is undecided, since the lowest states are too close to rank with confidence."]}, "run_times": {"this_property": ["r²SCAN single point with band energies, 3 runs (6 atoms, 960 k-points, spin-polarised): from 17 s (bands at 172 k-points) to 30 s (bands at 360 k-points) on 16 vCPUs (Intel Xeon), summing to 67 s.", "BoltzTraP2, band interpolation and Boltzmann transport, 2 runs (6 atoms, 10 bands): 11 s (172 irreducible k-points) and 12 s (360 irreducible k-points) on 4 vCPUs (AMD EPYC).", "Together these used 19 vCPU-minutes."]}}